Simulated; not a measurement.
{"formula": "CrTe", "space_group": "P6_3/mmc", "property": "optical response and colour of a metal", "method": {"name": "r²SCAN", "program": "dft", "known_error": "In our tests on 21 metals, its reflectance near 633 nm missed the measured one by 4 percentage points in the median, but by 19 to 28 in copper, TiN and AuAl₂, and in an earlier test by 38 in VN."}, "notes": ["The spectrum is that of independent particles, without local fields or spin–orbit coupling. The free electrons' damping isn't calculated, but taken as 0.1 eV. The transitions between bands are smeared by 0.1 eV, and their lifetimes, which would smooth peaks and dips, are left out.", "A reflectance is a flat surface's at normal incidence, and the colour is that of its mirror reflection in daylight. They and ε are means over polarisations. The film is free-standing and has that mean ε, and the sunlight is AM1.5G. The sphere is far smaller than the wavelength, and a value for a range is a mean over photon energy. The dip is the lowest clear local minimum from 390 to 750 nm, and its place is only rough.", "These are the figures of the magnetic order that is given, and can change much with that order. The plasma energy and colour can be far off if the moments are false.", "The lowest plasmon is taken as the first energy at which ε₁ rises through zero with an ε₂ under 2, or under 5 if that zero is sharp. The strongest peak of energy loss can lie far higher. Over 8 eV ε₁ often grazes zero, so the plasmon can be many eV wide, and another zero could have counted. Its energy hasn't been tested against measurement.", "The remaining notes are on the crystal's structure and ground state.", "r²SCAN can give a metal moments that are too large, or that the real one lacks, and can choose the wrong order.", "r²SCAN's large moments on Cr made several metals' volumes over 5% too large in our tests.", "r²SCAN puts the magnetic metals Cr, Fe and Co too low in energy beside many of their compounds, so this crystal's energy above the hull may be too high."], "structure": {"cell": {"a": 4.127, "c": 6.44}, "sites": [["Cr", "2a", 0, 0, 0], ["Te", "2c", "1/3", "2/3", 0.25]], "relaxed_in": "r²SCAN", "starting_structure": "a calculated one from the Materials Project"}, "values": {"unscreened_plasma_energy_of_free_electrons_eV": 3.1, "least_unscreened_plasma_energy_over_polarisations_eV": 2.62, "polarisation_of_plasmon_and_onset": "along c", "lowest_plasmon_eV": 18.28, "interband_onset_eV": null, "reflectance_percent": {"450 nm": 21, "550 nm": 19, "633 nm": 24, "650 nm": 27}, "permittivity_at_633_nm": {"ε1": 1.0, "ε2": 4.1}, "dip_in_reflectance": {"wavelength_nm": 560, "reflectance_percent": 19}, "interband_ε2": {"0.5 eV": 44, "0.75 eV": 25, "1 eV": 12, "1.25 eV": 8.7, "1.5 eV": 6.0, "2 eV": 3.9, "3 eV": 4.3, "5 eV": 7.2}, "colour_CIELAB": {"L*": 52, "a*": 5, "b*": -3, "C*": 6}, "sunlight_absorbed_by_an_opaque_piece_percent": 56, "daylight_through_a_10_nm_film_percent": 67, "width_of_hyperbolic_range_eV": 0.0, "absorption_of_a_small_sphere_in_water_um2_per_um3": {"400 to 700 nm": 16, "700 to 1350 nm": 17}, "mean_interband_ε2_from_800_to_2500_nm": 16}, "ground_state": {"method": "r²SCAN", "program": "dft", "energy_above_hull_meV_per_atom": 29, "magnetic_order": "ferromagnetic"}, "notes_on_the_results": {"notes": ["The free electrons' plasma energy is 3.10 eV (2.6 across c and 3.9 along c). The plasmon is given for light polarised along c, where the crystal conducts best. That polarisation's ε₁ first rises through zero at 1.92 eV, but with an ε₂ of 2.5 that is too damped to count as a plasmon. With such a loss a zero counts only if its width is under a fifth of its energy, and this one's width is 0.44 eV. The lowest zero that is sharp, or has little loss, is the plasmon at 18.28 eV.", "Up to 8 eV, the mean ε₂ of the transitions between bands has a local peak of 12 at 4.2 eV. For light polarised along c, the ε₂ of the transitions between bands is already over 1 at 0.3 eV, the lowest energy that is looked at, so no onset is given. A clear window, in which it stays under 1 just above the plasmon, is looked for only where the plasmon lies under 5 eV.", "At 633 nm, depending on the polarisation, it reflects 26% across c and 18% along c, a contrast of 8 points.", "Between 0.5 and 5 eV, a small sphere of it in water absorbs with its most prominent peak at 1.68 eV, where its cross-section for each volume is 36 μm² per μm³ and ε is −3.1 + 2.6i for the polarisation that absorbs most. By 5 eV that cross-section has risen further, to 50. The sphere's plasmon needs ε₁ near −3.5 and a small ε₂.", "From 4.47 eV to 4.78 eV, ε₁ is negative for one polarisation and positive for another, and that is the widest of several such stretches. But to count as hyperbolic it has to be larger in size than ε₂ in both, and no such range is 0.05 eV wide. Within that stretch it comes nearest at 4.64 eV, where ε is 1.5 + 9.0i across c and −0.73 + 8.7i along c.", "The remaining notes are on the crystal's structure and ground state.", "The crystal's relaxation began in space group Pnma with 8 atoms in the primitive cell, and ended within 0.03 Å of the higher symmetry of space group P6_3/mmc."]}, "run_times": {"this_property": ["r²SCAN single point with independent-particle optics (4 atoms, 2,304 k-points, 38 empty bands, spin-polarised): 7.5 min on 16 vCPUs (AMD EPYC)."]}}